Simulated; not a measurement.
{"formula": "CsFeCr2O8", "space_group": "P-3", "property": "relaxed structure and formation energy", "method": {"name": "r²SCAN+U (U = 2.5 eV on Fe and 1 eV on Cr)", "program": "dft", "known_error": "On oxides and halides with a U in our tests, it missed measured formation enthalpies by 0.03 eV per atom and volumes by 1% on average. Its competing phases and elements may have used any of our builds. Put on one zero, their energies agreed within 0.13 meV per atom in nine of ten, but about one magnetic run in fifty ended in another state."}, "notes": ["A learned potential took the relaxation's first steps, and DFT finished it. No distortion of lower symmetry was looked for, except any that an order of spins or orbitals brings, so the crystal may be unstable against one.", "The hull is built from a list of measured and predicted phases of these elements, in the same method. Most of those were relaxed by a learned potential and then loosely by DFT, which in a few left the potential's cell as it was.", "The energies of the metals with a U, and of O₂, F₂ and Cl₂, each have a shift that is fitted to measured formation enthalpies.", "A label such as O1 counts that element's sites, in the structure's order.", "The formation energy is relative to bcc Cs, Fe's fitted energy, Cr's fitted energy and O₂'s fitted energy.", "Its gap is called direct or indirect in the zone of the magnetic cell, which is twice as large as the crystal's primitive cell and folds its bands.", "In our tests on oxides, the gap in r²SCAN with a U missed measured ones by 0.5 eV on average, and was about as often too wide as too narrow.", "r²SCAN+U can choose the wrong magnetic order, or give one to a crystal that really has none."], "values": {"formation_energy_eV_per_atom": -1.816, "energy_above_hull_meV_per_atom": 0, "band_gap_eV": 2.3, "gap_is_direct": false, "least_direct_gap_eV": 2.33, "density_g_per_cm3": 3.49, "volume_Å3_per_atom": 16.7, "magnetic_order": "antiferromagnetic", "kind_of_order_is_decided_in_this_method": true, "net_moment_μB_per_formula_unit": 0.0, "dimensions_of_bonding": 3, "is_polar": false, "nearest_neighbours_Å": {"Cr–O": 1.6, "Fe–O": 1.99, "Cs–O": 3.17}, "neighbours": {"Cs": "12 O (6 at 3.17 and 6 at 3.34 Å)", "Fe": "6 O at 1.99 Å [FeO₆ octahedron]", "Cr": "4 O (1 at 1.60 and 3 at 1.65 Å) [CrO₄ tetrahedron]", "O1": "1 Cr at 1.60 Å and 3 Cs at 3.17 Å", "O2": "1 Cr at 1.65 Å, 1 Fe at 1.99 Å (Cr–O–Fe 148°) and 1 Cs at 3.34 Å"}, "shortest_distances_of_other_pairs_Å": {"Fe–Cr": 3.5, "Cs–Cr": 3.9}, "lowest_mixture_of_other_formulas": [{"formula": "CsCr3O8", "space_group": "C2/m", "share_of_atoms": 0.5, "formation_energy_eV_per_atom": -1.967, "structure_is_by_analogy": true}, {"formula": "Cs2Cr2O7", "space_group": "C2/c", "share_of_atoms": 0.229, "formation_energy_eV_per_atom": -1.953, "structure_is_by_analogy": true}, {"formula": "Fe2O3", "space_group": "R-3c", "share_of_atoms": 0.208, "formation_energy_eV_per_atom": -1.703, "structure_is_from": "the Materials Project"}, {"formula": "O2", "share_of_atoms": 0.062}], "energy_above_that_mixture_meV_per_atom": -30}, "structure": {"cell": {"a": 5.31, "c": 8.208}, "sites": [["Cs", "1a", 0, 0, 0], ["Fe", "1b", 0, 0, 0.5], ["Cr", "2d", "1/3", "2/3", 0.2945], ["O", "2d", "1/3", "2/3", 0.0994], ["O", "6g", 0.0898, 0.3375, 0.3572]], "relaxed_in": "r²SCAN+U (U = 2.5 eV on Fe and 1 eV on Cr)", "before_relaxation": {"source": "a calculated one from the Alexandria database", "space_group": "P-3", "cell": {"a": 5.425, "c": 8.417}, "sites": [["Cs", "1a", 0, 0, 0], ["Fe", "1b", 0, 0, 0.5], ["Cr", "2d", "1/3", "2/3", 0.2965], ["O", "2d", "1/3", "2/3", 0.1028], ["O", "6g", 0.1036, 0.3356, 0.3584]]}}, "notes_on_the_results": {"notes": ["Through its 6 O, Fe shares corners with 6 Cr. Through its 4 O, Cr shares corners with 3 Fe. That count leaves out Cs.", "The CsCr₃O₈ in the mixture lies 6 meV per atom below a measured form, which is in space group Pnma (COD 1542252).", "Another structure of this formula, one built by analogy with a form of KFeCr₂O₈, in space group C2/m, lies 1 meV per atom below the crystal, which counts as a tie, and its volume is about 3% larger.", "Occupations of the d shells' natural orbitals, out of 1 for each spin, with U = 1 eV on Cr and 2.5 eV on Fe: Fe, majority 0.99 × 3, 0.98 × 2 and minority 0.23 × 2, 0.11, 0.09 × 2; Cr, 0.45, 0.44 × 2, 0.43, 0.41 in both spins."]}, "run_times": {"relaxation_and_ground_state": ["The learned potential PET-OMat, first guess at the structure, which DFT may not use (12 atoms): 7 s on 4 vCPUs (Intel Xeon).", "r²SCAN+U single point, 3 runs (12 atoms, spin-polarised): from 8 s (48 k-points, light settings) to 14 s (48 k-points) on 4 vCPUs (Intel Xeon), summing to 35 s.", "r²SCAN+U single point, 6 runs (spin-polarised): from 6 s (24 atoms, 36 k-points, light settings) to 37 s (24 atoms, 96 k-points) on 16 vCPUs, summing to 96 s.", "r²SCAN+U relaxation (12 atoms, 48 k-points, spin-polarised, 7 steps): 14 s on 16 vCPUs (Intel Xeon).", "r²SCAN+U single point, 2 runs (12 atoms, 48 k-points): 9 s (light settings) and 38 s (spin-polarised) on 4 vCPUs (Intel Xeon).", "r²SCAN+U single point with band energies, 2 runs (24 atoms, 96 k-points, spin-polarised): 58 s (bands at 35 k-points) and 91 s (bands at 116 k-points) on 16 vCPUs (Intel Xeon).", "Together these used 75 vCPU-minutes."]}}